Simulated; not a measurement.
{"formula": "Cu11In9", "space_group": "P2/m", "property": "Bader charges", "method": {"name": "r²SCAN, with Bader's analysis of the density", "program": "our DFT code", "known_error": "In our tests on over 100 crystals, our DFT code's and VASP's mean charges of an element differed by 0.01 e in the median, and by about 0.3 e at most, in perchlorates, where our DFT code's match a calculation with all the electrons."}, "notes": ["Sites are numbered by element in the order of the structure's list, and are given only where an element's atoms differ by 0.05 e or more.", "A Bader charge is not an oxidation state: in a salt it's usually smaller, and in an alloy it also counts how the atoms share the space.", "Our own script averages the atoms' charges, and gives any maximum of the density on a bond between two like atoms of a non-metal or metalloid to those atoms.", "Electrons between the atoms, as in an electride, count as an atom's unless the density has a maximum there."], "structure": {"cell": {"a": 7.361, "b": 4.341, "c": 10.405, "beta": 90.65}, "sites": [["Cu", "1a", 0, 0, 0], ["Cu", "1c", 0, 0, 0.5], ["Cu", "1e", 0.5, 0.5, 0], ["Cu", "2m", 0.0246, 0, 0.7627], ["Cu", "2m", 0.3272, 0, 0.6186], ["Cu", "2n", 0.1557, 0.5, 0.8881], ["Cu", "2n", 0.4684, 0.5, 0.7501], ["In", "1h", 0.5, 0.5, 0.5], ["In", "2m", 0.3048, 0, 0.3413], ["In", "2m", 0.3584, 0, 0.8876], ["In", "2n", 0.1138, 0.5, 0.6252], ["In", "2n", 0.195, 0.5, 0.1425]], "relaxed_in": "r²SCAN", "starting_structure": "a calculated one from the Materials Project"}, "values": {"mean_charges_e": {"Cu": -0.23, "In": 0.28}, "charges_of_unlike_sites_e": {"Cu1": -0.12, "Cu2": -0.24, "Cu3": -0.26, "Cu4": -0.24, "Cu5": -0.24, "Cu6": -0.2, "Cu7": -0.25, "In1": 0.13, "In2": 0.22, "In3": 0.33, "In4": 0.31, "In5": 0.31}, "mean_basin_volumes_Å3": {"Cu": 14.1, "In": 19.7}}, "ground_state": {"method": "r²SCAN", "program": "our DFT code", "energy_above_hull_meV_per_atom": 9, "magnetic_order": "none"}, "run_times": {"this_property": ["Our DFT code, r²SCAN single point with Bader charges (20 atoms, 280 k-points): 27 s on 16 vCPUs (AMD EPYC)."]}}